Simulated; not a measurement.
{"material": "amorphous Al₂₉Hf₂₈Y₂₂Zr₂₁ oxide", "nominal_atomic_percent": {"Al": 10.56, "Hf": 10.2, "O": 63.57, "Y": 8.01, "Zr": 7.65}, "how_its_cells_were_made": "The learned potential PET-MAD-S 1.6 cooled 6 melts of about 98 atoms (starting temperature 4100 to 4500 K) at 90 to 99 K/ps, with its pressure corrected to DFT's, to 45% of their starting temperature, and then to 300 K in a few ps. VASP, in r²SCAN+rVV10 without spin, then relaxed each glass's atoms and volume at 0 K. Springs kept the hot anions from pairing. So fast a quench leaves more disorder than a real glass has, and the composition may really crystallise or unmix.", "cell": "Number 2 of 6. One cell's values scatter about the glass's.", "atoms_in_the_cell": {"Al": 10, "Hf": 10, "O": 61, "Y": 8, "Zr": 7}, "structure": {"method": "A learned potential's quench, last relaxed in r²SCAN+rVV10 by our DFT code.", "cubic_cell_side_angstrom": 10.439, "positions_angstrom": {"Al": [[7.07, 10.12, 3.45], [0.18, 6.07, 2.63], [9.65, 1.56, 4.43], [3.09, 7.14, 3.84], [7.16, 8.31, 10.41], [0.63, 10.06, 7.26], [4.49, 9.37, 1.99], [6.68, 7.08, 6.52], [7.67, 3.6, 3.1], [8.13, 5.09, 7.6]], "Hf": [[0.18, 0.3, 9.92], [4.79, 1.95, 3.64], [6.57, 7.04, 2.85], [3.46, 4.63, 2.29], [7.31, 1.34, 0.38], [9.69, 2.67, 7.9], [8.13, 5.09, 0.57], [4.83, 6.64, 9.89], [7.77, 9.7, 8.02], [2.15, 10.32, 4.13]], "O": [[3.67, 3.6, 4.12], [2.01, 3.67, 1.35], [6.06, 0.31, 7.47], [5.77, 2.14, 9.86], [3.7, 1.03, 5.22], [3.4, 5.99, 0.72], [6.26, 7.92, 8.8], [9.51, 9.35, 6.97], [0.17, 7.53, 1.7], [7.61, 3.31, 8.03], [6.67, 10.01, 9.98], [0.7, 1.24, 3.44], [8.72, 0.25, 3.79], [9.25, 3.09, 3.66], [5.58, 8.06, 1.06], [9.08, 1.73, 6.1], [3.6, 3.45, 9.58], [9.94, 4.91, 1.53], [6.99, 6.62, 4.76], [8.76, 8.75, 9.61], [8.66, 0.96, 8.91], [1.53, 1.5, 0.28], [1.01, 9.63, 0.97], [4.59, 2.95, 1.83], [2.94, 6.04, 5.43], [1.25, 6.52, 9.63], [0.51, 9.02, 4.01], [4.6, 6.2, 3.32], [0.7, 1.18, 8.11], [5.56, 8.96, 3.48], [3.16, 8.66, 4.83], [8.07, 8.54, 3.05], [3.62, 0.47, 2.77], [0.78, 7.08, 6.64], [6.45, 0.71, 2.1], [7.95, 3.07, 1.33], [6.16, 0.62, 4.72], [4.02, 5.68, 8.34], [3.46, 1.09, 8.76], [8.39, 6.83, 7.02], [4.14, 10.32, 0.48], [3.75, 9.51, 7.23], [6.42, 3.2, 4.31], [1.51, 0.35, 5.98], [1.68, 3.45, 7.17], [6.4, 5.3, 7.1], [3.53, 8.19, 9.5], [1.91, 5.86, 3.11], [1.01, 9.17, 8.76], [4.98, 7.42, 6.23], [3.05, 8.27, 2.29], [10.22, 3.2, 9.76], [8.75, 5.59, 9.21], [9.92, 6.11, 4.21], [7.78, 7.01, 1.0], [7.08, 8.86, 6.16], [7.13, 5.13, 2.49], [4.76, 3.01, 6.84], [9.29, 0.64, 1.06], [6.14, 5.09, 10.12], [9.66, 4.46, 6.92]], "Y": [[6.83, 2.07, 6.27], [10.01, 7.31, 8.49], [4.91, 5.07, 5.38], [9.15, 7.89, 5.18], [0.0, 2.71, 1.65], [0.9, 5.16, 5.6], [1.71, 4.43, 9.64], [2.94, 7.42, 7.22]], "Zr": [[3.49, 1.85, 0.41], [4.7, 9.93, 9.0], [5.05, 9.46, 5.67], [1.96, 7.89, 0.53], [9.92, 9.44, 2.38], [2.83, 1.82, 7.02], [5.38, 3.82, 8.67]]}}, "density": {"method": "The volume that VASP's r²SCAN+rVV10 gave after the learned potential's quench.", "known_error": "It was 4% from the measured density (root mean square) in 45 oxide glasses and dense films.", "g_per_cm3": 6.4}, "thermal_conductivity": {"method": "Calculated by the harmonic theory of Allen and Feldman, in r²SCAN+rVV10 without spin, by our plane-wave PAW DFT code. That relaxed the cell's atoms again at its volume, to 0.003 eV/Å, and found its force constants by perturbation theory, at 500 eV and Γ. They were interpolated to 4×4×4 wavevectors, with the long-ranged forces of the Born charges. A mode's diffusivity sums its couplings to the others by the heat flux, and we gave that sum's delta function a Gaussian's standard deviation of 1.3 meV, which is four spacings of the lower half of the modes. The modes have Bose–Einstein statistics, and the structure is frozen at every temperature. Anharmonicity, the long free paths of sound waves, any electrons' heat and a film's interfaces are left out.", "known_error": "It usually reads low, and it failed its check on films. For about 55 bulk oxide glasses at room temperature, it gave a median 0.8 of the measured value, and 0.65 to 1.1 for eight in ten. About a quarter of those were measured as diffusivities, which we multiplied by our own heat capacities. For 19 oxide and nitride films the median was 0.8 too, but that range was 0.5 to 1.6, and it predicted the changes between one laboratory's films no better than assuming none. In–Zn and In–Ga–Zn oxides read 0.45 to 0.75, and no oxide of Hf or Zr could be checked. Other temperatures are nearly unchecked, and the cold values can be much lower still, as Si₃N₄'s was at 100 K.", "at_300_k_w_per_m_k": 0.923, "along_x_y_and_z_at_300_k_w_per_m_k": [0.885, 0.943, 0.942], "by_temperature_w_per_m_k": {"100 K": 0.426, "150 K": 0.613, "200 K": 0.752, "250 K": 0.852, "300 K": 0.923, "400 K": 1.01, "500 K": 1.06, "600 K": 1.09}}, "dielectric_response": {"method": "Perturbation theory in r²SCAN+rVV10 by our DFT code, on a shifted 2×2×2 mesh, with the ions' part from the harmonic modes at Γ. One soft mode can dominate that part in a cell.", "known_error": "These weren't themselves checked against measurements. In 356 oxide cells both constants were a median 2% above those of a method in VASP, whose static constant erred by about 25% against measured oxides. That one was 1.6 to 1.8 times too high for five of nine films with much La or Zr, and only 0.4 to 0.6 of the four highest measured constants, those of Nb₂O₅, SrTa₂O₆, LaLuO₃ and a bismuth borate.", "electronic_dielectric_constant": 4.09, "static_dielectric_constant": 20.3, "mean_born_charges_e": {"Al": 2.95, "Hf": 4.91, "O": -2.36, "Y": 3.84, "Zr": 4.95}}, "run_times": ["r²SCAN+rVV10 relaxation, perturbation theory with a field and Allen–Feldman sums in our DFT code (96 atoms): 336 s on 16 vCPUs (AMD EPYC)."]}